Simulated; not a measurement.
{"title": "HCl breaking the last Si–Si back bond of (*Si)SiF₃, on Si(100)-(2×1), with one H on each dimer atom (after 2 HF)", "sort": "cleavage of the last back bond", "process": "chemical etching, by neutral molecules or atoms in a vacuum, with no ions, light or solvent", "equation": "(*Si)SiF₃ + HCl(g) → *SiH + SiClF₃(g)", "notation": "A star marks an atom that is bound to the rest of the solid, a dot a dangling bond, and (g) one molecule or atom in the gas.", "surface": "Si(100)-(2×1), with one H on each dimer atom. On the reacting Si atom, F took the place of H. The surface had already been through (*Si)₂(*SiH)SiF + HF(g) → (*Si)₂SiF₂ + *SiH₂. Then came (*Si)₂SiF₂ + HF(g) → (*Si)SiF₃ + *SiH. Each earlier step gave the lowest such product that a search found, whatever its barrier.", "molecules": ["HCl, hydrogen chloride"], "series": [{"series": "A molecule breaks one of a surface atom's bonds (the proton's relay: none; the surface: Si(100)-(2×1), with one H on each dimer atom; the site: 1; the bond: to *Si (a back bond); the atom's end groups: F₃; the atom's bonds to the solid: 1; the earlier steps: 2 × HF)", "what_changes": "the etchant", "here": "HCl"}, {"series": "A molecule breaks one of a surface atom's bonds (the etchant: HCl; the proton's relay: none; the atom's end groups: F₃; the atom's bonds to the solid: 1; the earlier steps: 2 × HF; the kind of bond: one to the solid)", "what_changes": "the surface and its site", "here": "Si(100)-(2×1), with one H on each dimer atom; site 1; (*Si)SiF₃; bond to *Si (a back bond)"}, {"series": "A molecule breaks one of a surface atom's bonds (the etchant: HCl; the proton's relay: none; the surface: Si(100)-(2×1), with one H on each dimer atom; the site: 1; the atom's end groups at first: F; the kind of bond: one to the solid; the earlier steps' gas: HF)", "what_changes": "the number of earlier steps on that atom, and where an atom has unlike bonds the one that breaks", "here": "2, (*Si)SiF₃, bond to *Si (a back bond)"}], "method": {"slab": "The slab was cut from the bulk crystal, with 7 atomic layers and an H-capped back. The lowest 2 layers and their H are held. For this record DFT relaxed all but the 32 held atoms of the slab's 84 (Si₅₆H₂₅F₃), in a periodic cell of 10.87 by 10.87 Å at 90° (1.18 nm²) that is 25 Å high.", "dft": "Plane-wave PAW DFT, with a cutoff of 570 eV (around which the plane waves fade out), a 2×2 mesh of k-points shifted from Γ by 0.5 and 0.5 of a step, Gaussian smearing of 0.01 eV and a dipole correction. Each gas is one molecule in a box, at the same cutoff. Structures were converged on r²SCAN+rVV10's own forces, to 0.03 eV/Å unless a doubt says otherwise, by our optimiser, in which a learned potential only chooses the next point. Each energy is then a single point with a search for lower electronic states, magnetic ones included. The values in HSE06-D3(BJ), rev-vdW-DF2, RPBE and ωB97M-V are such single points on r²SCAN+rVV10's structures, and not those methods' own minima or saddles. RPBE has no dispersion term, so can put a state that dispersion binds, as it does a large adsorbed molecule, far too high.", "search": "Paths were searched with the potential PET-MAD (PET-MAD-S 1.6, learned from r²SCAN without spin), with D3(BJ) added. From 1 choice of reacting atoms it relaxed 97 poses with the bonds half made, tried to climb from 3 of them to saddles, and drove the bonds from 10 other starts, and found 12 paths, repeats included. 3 of the lowest paths were then tried in DFT. The record gives one that runs downhill from the gas if there is one, and otherwise the lowest, preferring those without side reactions. Each saddle has a negative curvature in DFT, and was followed down on both sides. A lower path, or another reaction altogether, may exist. Any barrier between the gas and the path's start wasn't searched for in DFT. Beside those counts, a second search from 21 new starts, with another learned potential, offered DFT two further paths. The lowest product was also sought by a second search, from new starts.", "clusters": "A value “on a cluster” is the slab's in ωB97M-V, plus the named method's less ωB97M-V's on H14ClF3Si8, which is cut from each structure around the reacting atoms, with H on its 11 cut bonds. A gas is its own cluster. Those runs are the DFT code's, all-electron and scalar-relativistic, with the functionals in x2c-TZVPPall with added diffuse functions, and with no counterpoise correction. CCSD(T) is on restricted Hartree–Fock orbitals, with a frozen core and frozen natural orbitals, in x2c-TZVPPall, and MP2 adds the step to x2c-QZVPPall with diffuse functions, without extrapolating. Whatever the cluster leaves out, such as most of a molecule's binding by dispersion, stays the hybrid's. As a test of the cut, the change from r²SCAN+rVV10 to ωB97M-V in the barrier differs by 0.01 eV between cluster and slab, or 0% of that value. The lowest product has a cluster of its own, around its reacting atoms and any other changed bonds, which is cut from the surface before the step too. No test of that cut is given.", "zero_point_terms": "They are harmonic, from the vibrations of 11 atoms at and around the reacting bonds, with all the others held.", "warnings": "The optimiser's points go through the program's interface for dynamics, which can warn of a trajectory's energy whenever the search jumps to an unrelated structure. A real change of electronic state at a given structure shows against its single point, and is then listed as a doubt."}, "known_errors": ["Where 17 saddles from the same search were set against experiments, mostly for small molecules on silicon and metals, r²SCAN+rVV10's energy from the gas was off by 0.38 eV on average (70% of their mean size), and too low in 16. Against seven measured activation energies of eliminations from silanes, halodisilanes and germanes in the gas, r²SCAN+rVV10 with zero-point terms was off by 0.18 eV on average (8%), and missed our mark on the changes between like reactions (0.28 eV off, or about 100% of their mean size). On those molecules ωB97M-V (7%) and CCSD(T) (5%) met our marks. The highest step of one atom's removal didn't predict the measured activation energies of eight whole etches of Si and SiO₂, and missed our mark. Three of those, all by halogens or their atoms, had a stage for which no path to a stable product was found, and the other five were off by 0.8 eV on average (about 80%).", "In a random 44 steps with a whole barrier, a harder search from another seed moved that by a mean 0.04 eV (3%), and lowered no highest saddle by over 0.05 eV, but in two it found only a barrier 0.3 or 0.5 eV (5 or 48%) higher. Of eight with a partial or stray path, it lowered one by 1.05 eV (75% of those barriers' mean). Of 11 with no barrier, it gave a saddle in one. ", "Energies are electronic ones, extrapolated to no smearing, with no zero-point, thermal or entropy terms and no spin–orbit coupling. They hold for this slab and coverage, and the slab's size wasn't varied for this case.", "A surface that earlier steps prepared may not be in its lowest form. ", "The earlier steps leave the group in a pit, where its neighbours' new atoms can press on it, and its leaving relieves that strain. "], "doubts": ["This is the flat monohydride, whereas a wafer that was last cleaned in HF is rougher and richer in H.", "Some of these results are doubtful; see the notes after them."], "reacting_bonds": {"mechanism_searched": "The reacting Si atom gains Cl, and the Si atom from which it parts gains H.", "site_and_mechanism": "directly", "bonds_to_form": ["Si49–Cl85", "Si48–H86"], "bonds_to_break": ["Cl85–H86", "Si49–Si48"]}, "outcome": "Two saddles were found on the path.", "values": [{"quantity": "barrier", "definition": "The energy of saddle 1 less that of the path's start. It's the path's largest rise from a minimum to a later saddle.", "eV": {"r²SCAN+rVV10": 1.76, "CCSD(T) on a cluster": 2.16, "HSE06-D3(BJ)": 1.91, "rev-vdW-DF2": 1.68, "RPBE": 2.09, "ωB97M-V": 2.07}, "agreement": "The slab's 4 methods with dispersion span 0.39 eV, or 22% of r²SCAN+rVV10's value.", "zero_point_term_to_add_eV": {"r²SCAN+rVV10": -0.07}}, {"quantity": "saddle's energy from the gas", "definition": "The energy of saddle 1 less that of the reactants apart. It's negative where the saddle lies below the gas's level.", "eV": {"r²SCAN+rVV10": 1.57, "CCSD(T) on a cluster": 1.97, "HSE06-D3(BJ)": 1.7, "rev-vdW-DF2": 1.5, "RPBE": 2.12, "ωB97M-V": 1.88}, "agreement": "The slab's 4 methods with dispersion agree on the sign, and span 0.38 eV, or 24% of r²SCAN+rVV10's value. RPBE, without dispersion, has the same sign as r²SCAN+rVV10.", "zero_point_term_to_add_eV": {"r²SCAN+rVV10": -0.04}}, {"quantity": "reverse barrier", "definition": "The energy of saddle 1 less that of the path's end. It's the largest such rise on the way back from the path's end.", "eV": {"r²SCAN+rVV10": 1.93, "CCSD(T) on a cluster": 2.34, "HSE06-D3(BJ)": 2.0, "rev-vdW-DF2": 1.82, "RPBE": 2.34, "ωB97M-V": 2.28}, "agreement": "The slab's 4 methods with dispersion span 0.46 eV, or 24% of r²SCAN+rVV10's value.", "zero_point_term_to_add_eV": {"r²SCAN+rVV10": -0.11}}, {"quantity": "adsorption energy", "definition": "The energy of the path's start less that of the reactants apart. It's negative where the gas binds, before it reacts. Only places near the reacting sites were searched.", "eV": {"r²SCAN+rVV10": -0.19, "CCSD(T) on a cluster": -0.19, "HSE06-D3(BJ)": -0.21, "rev-vdW-DF2": -0.17, "RPBE": 0.03, "ωB97M-V": -0.19}, "agreement": "The slab's 4 methods with dispersion agree on the sign, and span 0.04 eV, or 21% of r²SCAN+rVV10's value.", "zero_point_term_to_add_eV": {"r²SCAN+rVV10": 0.03}}, {"quantity": "reaction energy", "definition": "The energy of the products apart less that of the reactants apart. It's negative where the step releases energy. The surface after was relaxed from this path's end, and may not be in its lowest form.", "eV": {"r²SCAN+rVV10": -0.01, "CCSD(T) on a cluster": 0.01, "HSE06-D3(BJ)": 0.1, "rev-vdW-DF2": -0.02, "RPBE": -0.48, "ωB97M-V": -0.01}, "agreement": "The slab's 4 methods with dispersion lie on both sides of zero, and span 0.12 eV.", "zero_point_term_to_add_eV": {"r²SCAN+rVV10": 0.06}}, {"quantity": "reaction energy to the lowest product found", "definition": "The same equation's energy, to the lowest product of a separate search over sites and conformers, which a learned potential proposed and DFT relaxed. No path to that product was calculated. This case's series take this value. Its route or site: directly. In it Si48 is bonded to H86, Si56, Si36 and Si33; H86 is bonded to Si48.", "eV": {"r²SCAN+rVV10": -0.94, "CCSD(T) on a cluster": -0.93, "HSE06-D3(BJ)": -0.8, "rev-vdW-DF2": -0.86, "RPBE": -1.34, "ωB97M-V": -0.92}, "agreement": "The slab's 4 methods with dispersion agree on the sign, and span 0.14 eV, or 15% of r²SCAN+rVV10's value. RPBE, without dispersion, has the same sign as r²SCAN+rVV10."}, {"quantity": "reaction energy before anything leaves", "definition": "The energy of the path's end less that of the reactants apart. In r²SCAN+rVV10 the path's end lies 0.90 eV above the lowest adsorbed product found.", "eV": {"CCSD(T) on a cluster": -0.37, "HSE06-D3(BJ)": -0.3, "rev-vdW-DF2": -0.32, "RPBE": -0.22, "ωB97M-V": -0.4}, "zero_point_term_to_add_eV": {"r²SCAN+rVV10": 0.07}}, {"quantity": "desorption energy of what leaves", "definition": "The energy of the products apart less that of the path's end. It includes the surface's relaxation afterwards, and no barrier to it was searched for. In r²SCAN+rVV10 its surface after the step lies 0.93 eV above the lowest product found, so a better way to the gas may need up to that much less. In r²SCAN+rVV10 the path's end lies 0.90 eV above the lowest adsorbed product found.", "eV": {"r²SCAN+rVV10": 0.34, "CCSD(T) on a cluster": 0.38, "HSE06-D3(BJ)": 0.4, "rev-vdW-DF2": 0.3, "RPBE": -0.26, "ωB97M-V": 0.39}, "agreement": "The slab's 4 methods with dispersion agree on the sign, and span 0.10 eV, or 29% of r²SCAN+rVV10's value. RPBE, without dispersion, has the opposite sign to r²SCAN+rVV10.", "zero_point_term_to_add_eV": {"r²SCAN+rVV10": -0.01}}, {"quantity": "reaction energy to the lowest adsorbed product found", "definition": "The energy of a lower form of the path's end less that of the reactants apart. DFT had met it in this case's searches, and relaxed it again, but no path to it is given. The atoms that are to leave lie up to 1.8 Å from their places at the path's end, and the others up to 3.5 Å. No bond's length differs by over 15%.", "eV": {"r²SCAN+rVV10": -1.25, "HSE06-D3(BJ)": -1.17, "rev-vdW-DF2": -1.14, "RPBE": -1.09, "ωB97M-V": -1.28}, "agreement": "The slab's 4 methods with dispersion agree on the sign, and span 0.14 eV, or 11% of r²SCAN+rVV10's value. RPBE, without dispersion, has the same sign as r²SCAN+rVV10.", "zero_point_term_to_add_eV": {"r²SCAN+rVV10": 0.07}}, {"quantity": "desorption energy from the lowest adsorbed product found", "definition": "The energy of the products apart less that of this adsorbed product. It includes the surface's relaxation afterwards, and no barrier to it was searched for. Here the surface was relaxed from this product, and in r²SCAN+rVV10 lies 0.93 eV below the path's own surface after the step.", "eV": {"r²SCAN+rVV10": 0.32, "HSE06-D3(BJ)": 0.37, "rev-vdW-DF2": 0.28, "RPBE": -0.26, "ωB97M-V": 0.36}, "agreement": "The slab's 4 methods with dispersion agree on the sign, and span 0.09 eV, or 28% of r²SCAN+rVV10's value. RPBE, without dispersion, has the opposite sign to r²SCAN+rVV10.", "zero_point_term_to_add_eV": {"r²SCAN+rVV10": -0.02}}], "rate_constants": {"about": "log₁₀ of rates in s⁻¹ over one saddle at one site, by harmonic transition-state theory. Each takes its method's energies, and r²SCAN+rVV10's quantum vibrations of the atoms that the zero-point terms cover, with those under 50 cm⁻¹ raised to that. The spread is that of the methods with dispersion. It isn't the whole error, since tunnelling, other paths, anharmonic motion and the other atoms' entropy are left out. None is given where a barrier is too low for the theory, or from a molecule that the method binds by under 3kT. They haven't been checked against measurements, and aren't rates of growth or etching.", "tables": [{"of": "From the gas over saddle 1. It's for a free site and an ideal gas at 1 Torr, and holds while adsorbed molecules mostly desorb again. None is given where they would mostly fill the site.", "rates": [{"celsius": 25, "log10_per_second": {"r²SCAN+rVV10": -23.5, "CCSD(T) on a cluster": -30.2, "HSE06-D3(BJ)": -25.6, "rev-vdW-DF2": -22.3, "RPBE": -32.7, "ωB97M-V": -28.6}, "spread_in_decades": 7.9}, {"celsius": 250, "log10_per_second": {"r²SCAN+rVV10": -12.3, "CCSD(T) on a cluster": -16.2, "HSE06-D3(BJ)": -13.6, "rev-vdW-DF2": -11.6, "RPBE": -17.6, "ωB97M-V": -15.2}, "spread_in_decades": 4.6}, {"celsius": 600, "log10_per_second": {"r²SCAN+rVV10": -6.2, "CCSD(T) on a cluster": -8.6, "HSE06-D3(BJ)": -7.0, "rev-vdW-DF2": -5.8, "RPBE": -9.4, "ωB97M-V": -8.0}, "spread_in_decades": 2.8}]}, {"of": "From the path's start over saddle 1. The molecule can desorb instead, so this doesn't rank gases by how readily they react.", "rates": [{"celsius": 25, "log10_per_second": {"r²SCAN+rVV10": -17.1, "CCSD(T) on a cluster": -23.8, "HSE06-D3(BJ)": -19.6, "rev-vdW-DF2": -15.6, "RPBE": null, "ωB97M-V": -22.3}, "spread_in_decades": 8.2}, {"celsius": 250, "log10_per_second": {"r²SCAN+rVV10": -4.9, "CCSD(T) on a cluster": -8.8, "HSE06-D3(BJ)": -6.4, "rev-vdW-DF2": -4.1, "RPBE": null, "ωB97M-V": -7.9}, "spread_in_decades": 4.7}]}, {"of": "Backwards from the path's end over saddle 1. The molecule can desorb instead, so this doesn't rank gases by how readily they react.", "rates": [{"celsius": 25, "log10_per_second": {"r²SCAN+rVV10": -19.0, "CCSD(T) on a cluster": -26.1, "HSE06-D3(BJ)": -20.4, "rev-vdW-DF2": -17.3, "RPBE": null, "ωB97M-V": -24.9}, "spread_in_decades": 8.8}, {"celsius": 250, "log10_per_second": {"r²SCAN+rVV10": -5.7, "CCSD(T) on a cluster": -9.7, "HSE06-D3(BJ)": -6.4, "rev-vdW-DF2": -4.7, "RPBE": null, "ωB97M-V": -9.0}, "spread_in_decades": 5.0}, {"celsius": 600, "log10_per_second": {"r²SCAN+rVV10": 1.5, "CCSD(T) on a cluster": -0.9, "HSE06-D3(BJ)": 1.1, "rev-vdW-DF2": 2.1, "RPBE": null, "ωB97M-V": -0.5}, "spread_in_decades": 3.0}]}]}, "states": {"about": "All of these are r²SCAN+rVV10's, unless a key names another method. An atom's number is its place in the cell, and a bonded neighbour is any atom within about 1.3 times the sum of the covalent radii, which at a saddle can be a mere contact. Energies count from the surface before the step, with any arriving gas far away. An imaginary wavenumber is from DFT's curvature along a direction that the optimiser's model gave, so its size is a lower limit. Stiff vibrations are the harmonic ones above 1300 cm⁻¹, of the atoms around the reacting bonds alone. Bader's charges are left out where their basins were doubtful, and on a slab with covalent bonds between like atoms, where their signs can mislead. Löwdin's are on another scale, and are too positive by the electrons that their orbitals miss, as their mean shows. A slab's gap and edges are those of the whole thin slab at its k-points, surface states and underside included, so they aren't the material's own. Those points omit Γ, so they can overstate even the slab's gap, and serve only to compare states. Where a molecule has no bound empty level, its LUMO is a state of its box. The dipole is the whole cell's, and is positive where its positive end is on top.", "in_order": [{"state": "the surface before the step", "is": "a minimum", "lengths_Å": {"Si49–Si48": 2.33}, "stiff_vibrations_per_cm": [2176], "bonded_neighbours_Å": {"Si48": "Si49 2.33, Si56 2.36, Si33 2.37, Si36 2.38", "Si49": "F81 1.58, F80 1.59, F83 1.59, Si48 2.33"}, "loewdin_charges_e": {"Si48": -0.08, "Si49": 1.66, "mean of all atoms": 0.04}, "gap_eV": {"r²SCAN+rVV10": 1.81, "HSE06-D3(BJ)": 2.25}, "band_edges_from_the_vacuum_eV": {"r²SCAN+rVV10": {"highest_filled": -5.55, "lowest_empty": -3.74}, "HSE06-D3(BJ)": {"highest_filled": -5.82, "lowest_empty": -3.57}}, "dipole_e_Å": -0.16}, {"state": "the arriving gas", "is": "a molecule of HCl", "lengths_Å": {"Cl85–H86": 1.28}, "stiff_vibrations_per_cm": [2973], "bonded_neighbours_Å": {"Cl85": "H86 1.28", "H86": "Cl85 1.28"}, "loewdin_charges_e": {"Cl85": -0.19, "H86": 0.28, "mean of all atoms": 0.05}, "homo_lumo_gap_eV": {"r²SCAN+rVV10": 7.77, "HSE06-D3(BJ)": 8.29}}, {"state": "the path's start", "is": "a minimum", "energy_eV": -0.19, "lengths_Å": {"Si49–Cl85": 4.7, "Si48–H86": 4.68, "Cl85–H86": 1.28, "Si49–Si48": 2.33}, "stiff_vibrations_per_cm": [2172, 2911], "bonded_neighbours_Å": {"Si48": "Si49 2.33, Si56 2.36, Si33 2.37, Si36 2.38", "Si49": "F80 1.59, F83 1.59, F81 1.59, Si48 2.33", "Cl85": "H86 1.28", "H86": "Cl85 1.28"}, "loewdin_charges_e": {"Si48": -0.07, "Si49": 1.65, "Cl85": -0.2, "H86": 0.27, "mean of all atoms": 0.04}, "gap_eV": {"r²SCAN+rVV10": 1.81, "HSE06-D3(BJ)": 2.25}, "dipole_e_Å": -0.29}, {"state": "saddle 1", "is": "a saddle", "energy_eV": 1.57, "lengths_Å": {"Si49–Cl85": 2.44, "Si48–H86": 1.81, "Cl85–H86": 1.78, "Si49–Si48": 2.42}, "angles_deg": {"H86–Cl85–Si49": 66, "Si48–Si49–Cl85": 85, "Cl85–H86–Si48": 132, "Si49–Si48–H86": 67}, "imaginary_wavenumber_per_cm": 668, "stiff_vibrations_per_cm": [1351, 2191], "bonded_neighbours_Å": {"Si48": "H86 1.81, Si36 2.40, Si33 2.41, Si49 2.42, Si56 2.64", "Si49": "F81 1.59, F80 1.59, F83 1.64, Si48 2.42, Cl85 2.44", "Cl85": "Si49 2.44", "H86": "Si56 1.68, Si48 1.81"}, "loewdin_charges_e": {"Si48": 0.08, "Si49": 1.59, "Cl85": -0.3, "H86": 0.1, "mean of all atoms": 0.04}, "gap_eV": {"r²SCAN+rVV10": 1.73, "HSE06-D3(BJ)": 2.17}, "dipole_e_Å": -0.42, "other_bonds_since_the_reactants": "Si56–H86 formed"}, {"state": "intermediate 1", "is": "a minimum", "energy_eV": 0.87, "lengths_Å": {"Si49–Cl85": 2.3, "Si48–H86": 1.63, "Cl85–H86": 2.93, "Si49–Si48": 2.39}, "other_bonds_since_the_reactants": "Si56–H86 formed, and Si48–Si56 parted"}, {"state": "saddle 2", "is": "a saddle", "energy_eV": 1.01, "lengths_Å": {"Si49–Cl85": 2.16, "Si48–H86": 1.64, "Cl85–H86": 3.17, "Si49–Si48": 2.51}, "angles_deg": {"H86–Cl85–Si49": 63, "Si48–Si49–Cl85": 87, "Cl85–H86–Si48": 76, "Si49–Si48–H86": 87}, "imaginary_wavenumber_per_cm": 56, "stiff_vibrations_per_cm": [1924, 2226], "bonded_neighbours_Å": {"Si48": "H86 1.64, Si33 2.37, Si36 2.40, Si49 2.51", "Si49": "F80 1.60, F81 1.60, F83 1.64, Cl85 2.16, Si48 2.51", "Cl85": "Si49 2.16", "H86": "Si56 1.58, Si48 1.64"}, "loewdin_charges_e": {"Si48": 0.14, "Si49": 1.64, "Cl85": -0.3, "H86": -0.07, "mean of all atoms": 0.04}, "gap_eV": {"r²SCAN+rVV10": 1.61, "HSE06-D3(BJ)": 2.07}, "dipole_e_Å": -0.43, "other_bonds_since_the_reactants": "Si56–H86 formed, and Si48–Si56 parted"}, {"state": "the path's end", "is": "a minimum", "lengths_Å": {"Si49–Cl85": 2.0, "Si48–H86": 1.51, "Cl85–H86": 7.04, "Si49–Si48": 4.98}, "stiff_vibrations_per_cm": [2015, 2173], "bonded_neighbours_Å": {"Si48": "H86 1.51, Si36 2.33, Si56 2.34, Si33 2.35", "Si49": "F81 1.56, F83 1.57, F80 1.57, Cl85 2.00", "Cl85": "Si49 2.00", "H86": "Si48 1.51"}, "loewdin_charges_e": {"Si48": 0.1, "Si49": 1.91, "Cl85": -0.19, "H86": -0.09, "mean of all atoms": 0.04}, "gap_eV": {"r²SCAN+rVV10": 1.89, "HSE06-D3(BJ)": 2.31}, "dipole_e_Å": 0.11}, {"state": "the surface after the step", "is": "a minimum", "lengths_Å": {"Si48–H86": 1.51}, "stiff_vibrations_per_cm": [2017, 2175], "bonded_neighbours_Å": {"Si48": "H86 1.51, Si36 2.33, Si56 2.35, Si33 2.36", "H86": "Si48 1.51"}, "loewdin_charges_e": {"Si48": 0.1, "H86": -0.09, "mean of all atoms": 0.04}, "gap_eV": {"r²SCAN+rVV10": 1.89, "HSE06-D3(BJ)": 2.32}, "band_edges_from_the_vacuum_eV": {"r²SCAN+rVV10": {"highest_filled": -5.24, "lowest_empty": -3.35}, "HSE06-D3(BJ)": {"highest_filled": -5.47, "lowest_empty": -3.16}}, "dipole_e_Å": 0.08}, {"state": "the leaving gas", "is": "a molecule of SiClF₃", "lengths_Å": {"Si49–Cl85": 2.0}, "bonded_neighbours_Å": {"Si49": "F83 1.56, F80 1.56, F81 1.56, Cl85 2.00", "Cl85": "Si49 2.00"}, "loewdin_charges_e": {"Si49": 1.94, "Cl85": -0.21, "mean of all atoms": 0.07}, "homo_lumo_gap_eV": {"r²SCAN+rVV10": 8.66, "HSE06-D3(BJ)": 9.2}}]}, "structures": {"about": "Positions in Å of the reacting groups and the atoms that hold them, with the vacuum along +z. The minima and saddles are r²SCAN+rVV10's. The slab is periodic in its plane, so two bonded atoms may be printed a cell apart.", "the path's start": "Si33 -0.07 5.43 12.46; Si36 2.78 2.81 12.37; Si48 1.27 3.99 13.78; Si49 1.54 5.27 15.71; Si56 0.44 2.10 14.94; F80 0.10 5.22 16.39; F81 2.53 4.70 16.81; F83 1.83 6.83 15.64; Cl85 3.48 2.08 18.56; H86 3.14 3.18 17.99", "saddle 1": "Si33 -0.07 5.42 12.51; Si36 2.74 2.80 12.44; Si48 1.36 4.09 13.91; Si49 1.78 5.48 15.85; Si56 0.37 1.91 15.04; F80 0.42 5.45 16.66; F81 2.98 6.07 16.71; F83 1.51 6.87 15.02; Cl85 2.38 3.38 16.94; H86 1.41 3.16 15.47", "saddle 2": "Si33 -0.03 5.46 12.44; Si36 2.74 2.82 12.42; Si48 1.50 4.31 13.84; Si49 1.49 5.36 16.12; Si56 0.30 1.82 15.11; F80 -0.08 5.11 16.27; F81 1.87 6.09 17.49; F83 1.61 6.77 15.28; Cl85 2.47 3.57 16.81; H86 0.39 3.25 14.43", "the path's end": "Si33 -0.06 5.53 12.44; Si36 2.82 2.71 12.25; Si48 1.02 3.67 13.39; Si49 2.03 6.63 17.27; Si56 0.50 2.13 15.08; F80 1.18 5.75 16.29; F81 1.11 7.09 18.44; F83 2.55 7.89 16.50; Cl85 3.58 5.59 17.98; H86 0.12 2.83 12.52"}, "notes_on_the_results": {"doubts": ["By intermediate 1, Si48–Si56 parted too. The equation doesn't show that, and the energies include it.", "Another proposed path, which might be lower, came to nothing in DFT. It reacted in another way first.", "The surface after the step has H86 on the far side of Si48 from the bond that parted. "]}, "run_times": ["r²SCAN+rVV10 relaxation, with the learned potential PET-MAD choosing the steps, 14 runs (80 to 86 atoms): 23 to 266 s each on 16 vCPUs (AMD EPYC, AMD EPYC 9755, Intel Xeon, Intel Xeon 6975P-C).", "r²SCAN+rVV10 single point, with a search for lower electronic states, 19 runs (80 to 86 atoms): 44 to 115 s each on 16 vCPUs (AMD EPYC, AMD EPYC 9755, Intel Xeon, Intel Xeon 6975P-C).", "search for the lowest product with the learned potential PET-MAD and D3(BJ), 3 runs (82 to 86 atoms): 83 to 248 s each on 16 vCPUs (AMD EPYC, Intel Xeon).", "r²SCAN+rVV10 relaxation of a molecule in the DFT code, with the learned potential PET-MAD choosing the steps, 4 runs (2 to 5 atoms): 11 to 34 s each on 8 vCPUs (AMD EPYC).", "r²SCAN+rVV10 single point of a molecule in the DFT code, with a search for lower electronic states, 4 runs (2 to 5 atoms): 14 to 37 s each on 8 vCPUs (AMD EPYC).", "relaxations with the learned potential PET-MAD and D3(BJ) (84 atoms): 257 s on 8 vCPUs (AMD EPYC).", "search for the step's paths with the learned potential PET-MAD and D3(BJ) (86 atoms): 1,347 s on 16 vCPUs (AMD EPYC).", "starts for a second search with the learned potential PET-MAD and D3(BJ) (86 atoms): 120 s on 8 vCPUs (Intel Xeon).", "searches for saddles and their ends with a learned potential, and not DFT (86 atoms): 44 s on one shared H100.", "single points on a second search's paths with the learned potential PET-MAD and D3(BJ) (86 atoms): 52 s on 4 vCPUs (Intel Xeon).", "r²SCAN+rVV10 search for saddles and their ends in the DFT code, with the learned potential PET-MAD choosing the steps (86 atoms): 1,448 s on 16 vCPUs (AMD EPYC).", "first guesses at the step's saddles with the learned potential PET-MAD and D3(BJ) (86 atoms): 254 s on 16 vCPUs (AMD EPYC).", "relaxations with a learned potential, and not DFT (81 atoms): 21 s on one shared H100.", "checks of the proposed structures with the learned potential PET-MAD and D3(BJ) (86 atoms): 29 s on 8 vCPUs (AMD EPYC).", "rev-vdW-DF2 single point, with a search for lower electronic states, 2 runs (81 to 84 atoms): 46 to 64 s each on 16 vCPUs (AMD EPYC, Intel Xeon).", "RPBE single point, with a search for lower electronic states, 2 runs (81 to 84 atoms): 26 to 39 s each on 16 vCPUs (AMD EPYC).", "HSE06-D3(BJ) single point, with a search for lower electronic states, 2 runs (81 to 84 atoms): 14 to 19 s each on one H200.", "ωB97M-V single point, with a search for lower electronic states, 2 runs (81 to 84 atoms): 34 to 36 s each on one H200.", "rev-vdW-DF2 single point of a molecule in the DFT code, with a search for lower electronic states, 2 runs (2 to 5 atoms): 11 to 27 s each on 8 vCPUs (AMD EPYC).", "RPBE single point of a molecule in the DFT code, with a search for lower electronic states, 2 runs (2 to 5 atoms): 6 to 15 s each on 8 vCPUs (AMD EPYC).", "HSE06-D3(BJ) single point of a molecule in the DFT code, with a search for lower electronic states, 2 runs (2 to 5 atoms): 11 to 30 s each on 8 vCPUs (AMD EPYC).", "ωB97M-V single point of a molecule in the DFT code, with a search for lower electronic states, 2 runs (2 to 5 atoms): 27 to 66 s each on 8 vCPUs (AMD EPYC).", "rev-vdW-DF2 single points on 5 structures in the DFT code, with a search for lower electronic states (86 atoms): 319 s on 16 vCPUs (AMD EPYC).", "RPBE single points on 5 structures in the DFT code, with a search for lower electronic states (86 atoms): 204 s on 16 vCPUs (AMD EPYC).", "HSE06-D3(BJ) single points on 5 structures in the DFT code, with a search for lower electronic states (86 atoms): 84 s on one H200.", "ωB97M-V single points on 5 structures in the DFT code, with a search for lower electronic states (86 atoms): 162 s on one H200.", "r²SCAN+rVV10 force constants by finite differences in the DFT code, 8 runs (81 to 86 atoms): 317 to 800 s each on 16 vCPUs (AMD EPYC, Intel Xeon, Intel Xeon 6975P-C).", "r²SCAN+rVV10 force constants by finite differences in the DFT code, 2 runs (2 to 5 atoms): 23 to 150 s each on 8 vCPUs (AMD EPYC).", "rev-vdW-DF2 single points on 2 structures in the DFT code, with a search for lower electronic states (86 atoms): 205 s on 16 vCPUs (AMD EPYC 9755).", "RPBE single points on 2 structures in the DFT code, with a search for lower electronic states (86 atoms): 117 s on 16 vCPUs (AMD EPYC 9755).", "HSE06-D3(BJ) single points on 2 structures in the DFT code, with a search for lower electronic states (86 atoms): 43 s on one H100.", "ωB97M-V single points on 2 structures in the DFT code, with a search for lower electronic states (86 atoms): 84 s on one H100.", "single points of a molecule or a capped cluster in HSE06-D3(BJ), ωB97M-V, r²SCAN+rVV10, in a triple-zeta basis, in the DFT code, 10 runs (2 to 26 atoms): 3 to 61 s each on 8 vCPUs (AMD EPYC).", "CCSD(T) of a molecule or a capped cluster in a triple-zeta basis, with MP2 in a quadruple-zeta one, in the DFT code, 5 runs (24 to 26 atoms): 108 to 330 s each on 32 vCPUs (AMD EPYC, Intel Xeon).", "CCSD(T) of a molecule or a capped cluster in a triple-zeta basis, with MP2 in a quadruple-zeta one, in the DFT code, 3 runs (2 to 14 atoms): 3 to 36 s each on 8 vCPUs (AMD EPYC).", "CCSD(T) of a molecule or a capped cluster in a triple-zeta basis, with MP2 in a quadruple-zeta one, in the DFT code, 2 runs (17 to 21 atoms): 52 to 127 s each on 16 vCPUs (AMD EPYC)."]}